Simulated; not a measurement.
{"formula": "Ta3Cr8Al", "space_group": "P3m1", "property": "Bader charges", "method": {"name": "r²SCAN, with Bader's analysis of the density", "program": "our DFT code", "known_error": "In our tests on over 100 crystals, our DFT code's and VASP's mean charges of an element differed by 0.01 e in the median, and by about 0.3 e at most, in perchlorates, where our DFT code's match a calculation with all the electrons."}, "notes": ["Sites are numbered by element in the order of the structure's list, and are given only where an element's atoms differ by 0.05 e or more.", "A Bader charge is not an oxidation state: in a salt it's usually smaller, and in an alloy it also counts how the atoms share the space.", "Our own script averages the atoms' charges, and gives any maximum of the density on a bond between two like atoms of a non-metal or metalloid to those atoms.", "Electrons between the atoms, as in an electride, count as an atom's unless the density has a maximum there.", "The values leave out spin–orbit coupling.", "The remaining notes are on the crystal's structure and ground state.", "r²SCAN puts the magnetic metals Cr, Fe and Co too low in energy beside many of their compounds, so one that has been made can seem unstable, most of all where that element is among its competing phases."], "structure": {"cell": {"a": 4.833, "c": 7.946}, "sites": [["Ta", "1a", 0, 0, 0], ["Ta", "1a", 0, 0, 0.3808], ["Ta", "1b", "1/3", "2/3", 0.5053], ["Cr", "1c", "2/3", "1/3", 0.4423], ["Cr", "1c", "2/3", "1/3", 0.9424], ["Cr", "3d", 0.496, 0.504, 0.1901], ["Cr", "3d", 0.8357, 0.1643, 0.6933], ["Al", "1b", "1/3", "2/3", 0.8779]], "relaxed_in": "r²SCAN", "starting_structure": "a calculated one from the Materials Project"}, "values": {"mean_charges_e": {"Ta": 0.68, "Cr": -0.38, "Al": 1.01}, "charges_of_unlike_sites_e": {"Ta1": 0.63, "Ta2": 0.74, "Ta3": 0.67, "Cr1": -0.37, "Cr2": -0.46, "Cr3": -0.34, "Cr4": -0.4}, "mean_basin_volumes_Å3": {"Ta": 15.4, "Cr": 13.1, "Al": 10.0}}, "ground_state": {"method": "r²SCAN", "program": "our DFT code", "energy_above_hull_meV_per_atom": 148, "magnetic_order": "none"}, "run_times": {"this_property": ["Our DFT code, r²SCAN single point with Bader charges (12 atoms, 700 k-points): 76 s on 4 vCPUs (AMD EPYC)."]}}